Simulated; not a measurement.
{"reaction": "CH2 → CH + H", "what": "Loss of H from methylene as a radical, in the gas", "about": "Each species is calculated as one uncharged molecule in vacuum, in its lowest form found, whatever its form in a real solid, liquid or vapour. Molecules are chosen to fill series, and some have never been made.", "series": ["Loss of H from MH2 as a radical, in the gas", "Loss of X from CX2 as a radical, in the gas", "Loss of H from CHₙ as a radical, in the gas"], "method": {"program": "Our DFT code, in Gaussian basis sets, with all electrons and scalar relativity (X2C).", "structures": "Shapes, conformers and spins were searched with the learned potential OrbMol-v2. The lowest few of each spin were then relaxed in PBE0-D3(BJ), which also gave the harmonic vibrations. That used x2c-TZVPPall on C and H, and the energies' basis on other atoms.", "energies": "Single points on those structures, each with a search for lower electronic states, in x2c-TZVPPall (quadruple zeta from K on) with added diffuse functions, and with no counterpoise correction. Open shells are unrestricted, and so is a singlet where that lowers it. Each species has the spin that is lowest in ωB97M-V, which is the main method. ωB97M(2) is a double hybrid.", "CCSD(T)": "On restricted Hartree–Fock orbitals, in x2c-TZVPPall, plus MP2's change on going to x2c-QZVPPall with added diffuse functions. Hf to Hg instead have cc-pwCVTZ-PP and cc-pwCVQZ-PP, with core potentials. The valence is correlated, with any shells just under it, and the rest is frozen. It isn't extrapolated to a complete basis.", "ωB97M-V in PySCF": "A repeat in a second code, PySCF, on the same structures, in def2-TZVPPD, which has core potentials beyond Kr and otherwise no relativity.", "thermal_terms": "An ideal gas at 1 bar, of rigid rotors with PBE0-D3(BJ)'s unscaled harmonic vibrations. The entropy of modes under about 100 cm⁻¹ is damped by Grimme's formula. Only one conformer counts, so entropies and free energies of floppy molecules are rough. All the methods share these terms, and the spin–orbit shift.", "charges_and_bond_orders": "Intrinsic charges and spin populations come from our DFT code's own form of intrinsic atomic orbitals, and bond orders are Wiberg–Mayer indices in similar orbitals.", "spin_orbit_coupling": "Only degenerate radicals' first-order lowering is counted, from their PBE0 orbitals, or for a free atom from our DFT code's built-in PBE atom."}, "check_against_measurements": "On 36 measured main-group bond enthalpies (nearly all to H, halogens or alkyls, and none of them to Ga or In), ωB97M-V is off by a mean of 10 kJ/mol (3.1%), and passes the marks that were set beforehand. Its changes between like molecules are 18% off, and 40 of the 40 clear ones have the right sign. The other methods' mean errors are PBE0-D3(BJ) 4.7% on 39, r²SCAN-D4 5.4% on 39, ωB97M(2) 3.3%, CCSD(T) 3.3% on 38. Cases that the two ωB97M functionals were probably fitted to don't count for those.", "check_of_the_search": "Of 139 random reactions that were searched again, with 2.5 times the effort and other random starts, 0 of 263 species and 2 of 32 saddles came out over 4 kJ/mol lower. The largest fall in a barrier was 41 kJ/mol (13%). The reaction enthalpies moved by a mean of 0.1 kJ/mol (0.04%). That leaves out 1 whose repeat hadn't ended.", "doubts": ["Some of these results are doubtful; see the notes after them."], "products_less_reactants": {"enthalpy_at_298_K_kJ_per_mol": {"ωB97M-V": 421.7, "PBE0-D3(BJ)": 440.2, "r²SCAN-D4": 453.2, "ωB97M(2)": 427.5, "CCSD(T)": 417.8, "ωB97M-V in PySCF": 421.7}, "agreement": "The 6 values agree on its sign. They span 35 kJ/mol, or 8% of ωB97M-V's.", "its_parts_kJ_per_mol": {"ωB97M-V electronic energy": 445.2, "spin–orbit shift": -0.2, "PBE0-D3(BJ) zero-point energy": -28.3, "heating to 298 K": 5.1}, "PBE0-D3(BJ)_entropy_at_298_K_J_per_mol_K": 102, "ωB97M-V_Gibbs_energy_at_1_bar_kJ_per_mol": {"298 K": 391, "500 K": 370, "700 K": 347}, "D3(BJ)_dispersion's_part_of_PBE0's_value_kJ_per_mol": 0.5}, "the_broken_bond_in_PBE0-D3(BJ)": {"ligand": "H", "distances_Å": {"C–H": 1.078}, "bond_order": 0.95, "relaxed_force_constant_N_per_m": 582, "ligand's_intrinsic_charge_e": 0.21, "ligand's_Bader_charge_e": 0.09, "electronic_energy_to_part_the_unrelaxed_fragments_kJ_per_mol": 466, "their_relaxation_afterwards_kJ_per_mol": {"the rest": -3, "the ligand": 0}}, "ceilings_on_the_rate": {"method": "A rough ceiling, as no path was searched: the equilibrium constant, times the rate at which the two products would rejoin if every collision of hard spheres 5 Å across did so, and at most kT/h. A barrier to rejoining, a change of spin or the need to line up makes the real rate lower, perhaps by powers of ten. It's the forward rate alone, in the high-pressure limit, so a small molecule at a reactor's pressure can be far slower, and a surface far faster. The rates aren't checked against measurements, and an error of 10 kJ/mol changes one 8-fold at 300 °C. The methods share their entropies, whose error can be tenfold too, and isn't in the spread.", "200 °C": {"log10_of_the_rate_per_s": {"ωB97M-V": -30.5, "PBE0-D3(BJ)": -32.6, "r²SCAN-D4": -34.0, "ωB97M(2)": -31.2, "CCSD(T)": -30.1}, "spread_across_methods_in_powers_of_ten": 3.9, "in_ωB97M-V": {"set_by": "the products' parting", "ΔH_kJ_per_mol": 424, "log10_of_the_prefactor_of_exp(−ΔH/RT)_per_s": 16.3}}, "300 °C": {"log10_of_the_rate_per_s": {"ωB97M-V": -22.4, "PBE0-D3(BJ)": -24.1, "r²SCAN-D4": -25.3, "ωB97M(2)": -22.9, "CCSD(T)": -22.1}, "spread_across_methods_in_powers_of_ten": 3.2, "in_ωB97M-V": {"set_by": "the products' parting", "ΔH_kJ_per_mol": 425, "log10_of_the_prefactor_of_exp(−ΔH/RT)_per_s": 16.4}}, "400 °C": {"log10_of_the_rate_per_s": {"ωB97M-V": -16.7, "PBE0-D3(BJ)": -18.1, "r²SCAN-D4": -19.1, "ωB97M(2)": -17.1, "CCSD(T)": -16.4}, "spread_across_methods_in_powers_of_ten": 2.7, "in_ωB97M-V": {"set_by": "the products' parting", "ΔH_kJ_per_mol": 427, "log10_of_the_prefactor_of_exp(−ΔH/RT)_per_s": 16.4}}}, "species": [{"species": "CH2", "name": "methylene", "formula": "CH2", "spin": "triplet", "⟨S²⟩_in_ωB97M-V": 2.005, "spins_tried": ["singlet", "triplet"], "electronic_energies_of_other_low_spins_over_this_one_kJ_per_mol": {"broken-symmetry singlet (a mixture of spins, with ⟨S²⟩ = 0.60 in ωB97M-V)": {"ωB97M-V": 35.9, "PBE0-D3(BJ)": 34.4, "r²SCAN-D4": 33.6, "ωB97M(2)": 41.3}}, "starts_relaxed": {"by the learned potential": 18, "by DFT, until clearly higher": 6}, "in_PBE0-D3(BJ)": {"bonds_to_the_centre": [{"ligand": "H", "count": 2, "distances_Å": {"C–H": 1.078}, "bond_order": 0.95, "relaxed_force_constant_N_per_m": 582, "ligand's_intrinsic_charge_e": 0.21}], "angles_degrees": {"H–C–H": [135]}, "centre's_charge_e": {"intrinsic": -0.41, "Bader": -0.19}, "centre's_intrinsic_spin_population": 2.08, "dipole_moment_D": 0.6, "highest_filled_level_eV": -7.19, "orbital_gap_eV": 5.27, "zero_point_energy_kJ_per_mol": 45.4, "entropy_at_298_K_J_per_mol_K": 195, "strongest_harmonic_infrared_bands_[cm⁻¹,km/mol]": [[1053, 11], [3150, 1]], "atoms_Å": "C 0.000 0.000 0.000; H -1.027 -0.121 0.306; H 0.665 -0.535 -0.659"}}, {"species": "CH", "name": "carbon monohydride", "formula": "CH", "spin": "doublet", "⟨S²⟩_in_ωB97M-V": 0.752, "spins_tried": ["doublet", "quartet"], "starts_relaxed": {"by the learned potential": 18, "by DFT, until clearly higher": 2}, "in_PBE0-D3(BJ)": {"bonds_to_the_centre": [{"ligand": "H", "count": 1, "distances_Å": {"C–H": 1.122}, "bond_order": 0.96, "relaxed_force_constant_N_per_m": 445, "ligand's_intrinsic_charge_e": 0.19}], "centre's_charge_e": {"intrinsic": -0.19, "Bader": -0.02}, "centre's_intrinsic_spin_population": 1.02, "dipole_moment_D": 1.41, "highest_filled_level_eV": -7.42, "orbital_gap_eV": 3.71, "zero_point_energy_kJ_per_mol": 17.1, "entropy_at_298_K_J_per_mol_K": 183, "strongest_harmonic_infrared_bands_[cm⁻¹,km/mol]": [[2851, 86]], "atoms_Å": "C 0.000 0.000 0.000; H -0.105 0.451 1.022"}}, {"species": "H", "name": "hydrogen atom", "formula": "H", "smiles": "[H]", "spin": "doublet", "⟨S²⟩_in_ωB97M-V": 0.75}], "notes_on_the_results": {"doubts": ["Our DFT code warned of CH in r²SCAN-D4 (unstable start), so that method's value is less sure."]}, "run_times": ["search over shapes, conformers and spins, with the learned potential OrbMol-v2, 2 runs (2 to 3 atoms): 8 to 9 s each on 4 vCPUs (AMD EPYC).", "PBE0-D3(BJ) relaxations and vibrations, in our DFT code, 3 runs (1 to 3 atoms): 4 to 15 s each on 4 vCPUs (AMD EPYC, Intel Xeon).", "single points in four functionals, with PBE0's charges and bond orders, in our DFT code, 4 runs (1 to 3 atoms): 7 to 14 s each on 4 vCPUs (AMD EPYC, Intel Xeon).", "CCSD(T) in a triple-zeta basis, and MP2 in a quadruple-zeta one, in our DFT code, 3 runs (1 to 3 atoms): 2 to 4 s each on 4 vCPUs (AMD EPYC).", "PBE0-D3(BJ) single points of the two unrelaxed fragments, in our DFT code (2 atoms): 3 s on 4 vCPUs (AMD EPYC)."]}